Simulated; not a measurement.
{"formula": "TaSe", "space_group": "R-3m", "property": "band gap", "method": {"name": "HSE06, without phonons or spin–orbit coupling, but for the values that name the coupling", "program": "dft", "known_error": "In our tests HSE06 closed several narrow gaps, of up to 0.3 eV, and an optical one of 0.75 eV. A zero can also be false where the real crystal has a lower symmetry."}, "notes": ["The calculation keeps the crystal's symmetry, so it could miss a gap that needs orbitals or charges to order, or atoms to pair."], "structure": {"cell": {"a": 3.324, "c": 26.359}, "sites": [["Ta", "6c", 0, 0, 0.1257], ["Se", "6c", 0, 0, 0.3938]], "relaxed_in": "r²SCAN+rVV10", "starting_structure": "a calculated one from the Alexandria database"}, "values": {"band_gap_eV": 0.0, "band_gap_with_spin_orbit_eV": 0.0}, "ground_state": {"method": "r²SCAN+rVV10", "program": "dft", "energy_above_hull_meV_per_atom": 62, "band_gap_eV": 0.0, "band_gap_with_spin_orbit_eV": 0.0, "magnetic_order": "none"}, "notes_on_the_results": {"notes": ["When HSE06 is made self-consistent with spin–orbit coupling, there is still no gap."]}, "run_times": {"this_property": ["HSE06 single point with band energies (4 atoms, 169 k-points, bands at 6 k-points): 44 s on 16 vCPUs (AMD EPYC).", "HSE06 single point (4 atoms, 169 k-points): 23 s on 16 vCPUs (AMD EPYC).", "r²SCAN+SOC single point with band energies (4 atoms, 432 k-points, with a search for the band edges over many further k-points): 7 s on 16 vCPUs (AMD EPYC).", "HSE06+SOC single point with band energies (4 atoms, 169 k-points, bands at 2 k-points): 1.7 min on 16 vCPUs (AMD EPYC).", "r²SCAN single point, 2 runs (4 atoms): 4 s (98 k-points) and 18 s (2,646 k-points) on 4 vCPUs (AMD EPYC).", "r²SCAN single point with band energies (4 atoms, 675 k-points, bands at 276 k-points): 13 s on 4 vCPUs (AMD EPYC).", "Together these used 49 vCPU-minutes."]}}